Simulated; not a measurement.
{"formula": "Y3MoO6", "space_group": "R-3", "property": "refractive index and optical absorption", "method": {"name": "r²SCAN+U by independent particles, moved to HSE06's gap, without excitons, local fields, phonons or spin–orbit coupling", "program": "dft", "known_error": "We have no test on magnets, and in our tests on 54 other crystals with direct gaps over 1.2 eV, it missed the refractive index measured below the gap by 3% on average."}, "notes": ["In a magnet one shift for all transitions is crude, and those within an ion's own shell, which colour many such crystals, are missing.", "The onsets share the error of HSE06's gap. In our one test on a magnet of a 4d or 5d metal HSE06's gap was about 2 eV wider than the measured one, and in 44 magnetic insulators of 3d metals it missed by 0.7 eV on average.", "The remaining notes are on the crystal's structure and ground state.", "The gap in r²SCAN+U may be too narrow, but a U on Mo or W can also open a gap in a crystal that is really a metal.", "r²SCAN+U can choose the wrong magnetic order, or give one to a crystal that really has none."], "caution": "Some of these results are doubtful; see the notes after them.", "values": {"refractive_index_at_long_wavelengths": 2.03, "electronic_permittivity": 4.13, "refractive_index_at_589_nm": 2.08, "refractive_index_at_589_nm_by_polarisation": {"across c": 2.09, "along c": 2.08}, "birefringence_at_long_wavelengths": 0.007, "birefringence_at_589_nm": 0.006, "abbe_number": 29, "onset_of_direct_absorption_at_1_per_μm_eV": 3.6, "onset_above_band_gap_eV": 0.34, "onset_of_direct_absorption_at_10_per_μm_eV": 5.65, "direct_absorption_at_589_nm_per_μm": 0, "efficiency_of_an_ideal_solar_cell_0.5_μm_thick_by_direct_absorption_percent": 0.7}, "structure": {"cell": {"a": 9.477, "c": 10.972}, "sites": [["Y", "18f", 0.041, 0.2664, 0.2058], ["Mo", "3a", 0, 0, 0], ["Mo", "3b", 0, 0, 0.5], ["O", "18f", 0.0265, 0.2121, 0.4039], ["O", "18f", 0.0279, 0.1859, 0.8767]], "relaxed_in": "r²SCAN+U (U = 2.7 eV on Mo)", "starting_structure": "a calculated one from the Alexandria database"}, "ground_state": {"method": "r²SCAN+U", "program": "dft", "energy_above_hull_meV_per_atom": 0, "magnetic_order": "antiferromagnetic"}, "notes_on_the_results": {"notes": ["Every transition is moved down by 0.10 eV, which makes the least direct gap 3.29 eV, as in HSE06. The band gap in HSE06 is 3.25 eV, and without phonons nothing is absorbed between the two.", "The transition across r²SCAN+U's least direct gap is forbidden or nearly so: its Kane energy 2|p|²/m is under 0.01 eV. The first transition at that point whose mean Kane energy is 1 eV or more lies 1.94 eV higher.", "Direct absorption that is under 1 per μm, but can still matter in a thick piece, begins at the least direct gap of 3.29 eV.", "Some polarisation reaches 1 per μm at 3.57 eV, and at 3.68 eV all of them do, a spread of 0.10 eV. By axis, it is first reached at 3.68 eV across c and 3.57 eV along c.", "Up to 10 eV, the mean ε₂, smoothed, has peaks of 5.7 at 6.7 eV and 6.0 at 8.6 eV.", "HSE06 can hold up moments and open a false gap in a compound of a 4d or 5d metal that is really a metal, as many ruthenates and molybdates are."]}, "run_times": {"this_property": ["HSE06 single point, 2 runs (40 atoms, 2×2×2 k-mesh, spin-polarised): 3.1 to 3.8 min each on 16 vCPUs (AMD EPYC).", "PBEsol+U single point (40 atoms, 9 k-points, spin-polarised): 36 s on 4 vCPUs (Intel Xeon).", "r²SCAN+U single point with independent-particle optics, 2 runs (40 atoms, 4×4×4 k-mesh, spin-polarised): 2.1 min (1 k-point for the optics, 143 empty bands) and 25 min (201 empty bands) on 16 vCPUs.", "Together these used 9.0 vCPU-hours."]}}